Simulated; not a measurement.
{"material": "amorphous SiO₂/largely crystalline HfO₂ with an oxide layer of 75% Zr and 25% Na", "family": "dipole layers between amorphous silica and largely crystalline hafnia", "design": {"dopant": "Zr", "codopant": "Na", "share": 25}, "added_cations_1e14_per_cm2": {"Na": 1.81, "Zr": 5.44}, "method": "Learned potentials made this structure. NEP89 quenched the two films, and PET-MAD relaxed them, and then, with every mass set to 25 u, melted the middle of the stack at 5000 K, held it at 3200 K for 4.5 ps, cooled it to 1400 K in 9 ps and then to 100 K, and relaxed it. r²SCAN at 500 eV (PAW, Γ point, dipole correction) then relaxed it for up to 12 steps, towards 0.12 eV/Å. Atoms tagged 0 stayed where the potentials put them, and those tagged 2 moved as one body. The undoped stacks' and crystalline oxides' values were calculated beforehand in the DFT code, with the same PAW files. A threshold shift is the vacuum step of a blank, which is the same stack with a layer of HfO₂, less this stack's.", "check_against_measurements": "This method missed its check: for six elements, differences between mean shifts were 0.32 V off, where 0.25 was allowed and predicting no change gives 0.44. That supports a large change's direction, and not its size. The other quantities are unchecked. No measured shift was compared for Na. No measured shift was compared for Zr.", "limits": "There is no silicon channel, gate metal or fixed charge, and the layer was put at the interface by hand. The potentials have no explicit long-range electrostatics. PET-MAD's energies favour large dipoles more than r²SCAN's do, so it probably exaggerates differences between layers. The slab's free faces can set its gap. The melt's height is fixed by an assumed volume for each oxide, which the added thickness mostly repeats.", "note": "This is one small glass. Its step scatters from glass to glass by 0.6 to 1.2 V, depending on the layer, so only the mean of many is a prediction. A state's shares are as the DFT code divides it among the atoms, and another division would give other shares.", "zero_of_the_shifts": "The blank only adds HfO₂ to HfO₂, which should shift nothing, yet its vacuum step lies 0.26 ± 0.05 V from that of the stack with no layer, for an unknown cause. So the zero of these shifts is unsure by about that much, and those from the blank were mostly more negative than the measured ones.", "threshold_shift_of_all_cells_V": {"mean": -0.462, "standard_error": 0.076, "cells": 128, "mean_from_the_stack_with_no_layer": -0.198}, "r2SCAN": {"vacuum_step_hafnia_less_silica_eV": -1.894, "slab_gap_eV": 3.714, "highest_filled_state_shares": {"Si": 0.05, "O": 0.93, "Hf": 0.0, "Na": 0.02, "Zr": 0.0}, "lowest_empty_state_shares": {"Si": 0.0, "O": 0.39, "Hf": 0.5, "Na": 0.0, "Zr": 0.11}, "threshold_shift_V": 0.053, "largest_force_left_eV_per_angstrom": 0.11, "dopants": {"Na": {"effective_coordination_number": 3.08, "oxygen_bond_angstrom": 2.371, "share_of_its_oxygens_on_Si": 0.75, "share_of_its_oxygens_on_Hf": 0.0}, "Zr": {"effective_coordination_number": 5.13, "oxygen_bond_angstrom": 2.083, "share_of_its_oxygens_on_Si": 0.48, "share_of_its_oxygens_on_Hf": 0.48}}, "Si_O_Si_bridges": 40, "oxygens_on_one_Si": 16, "O_O_bonds": 0}, "structure_from_the_learned_potentials": {"cell_angstrom": [10.5, 10.5, 29.0], "elements": "Si O O O O Si Si O O O Si O Si O O Si Si O Si Si O O O O O O O Si O O Si O O O O O O O Si O Si Si O O Si O Si O O O O Si O O O O Si O O O Si O O Si O O Si O O Si Si Si O O O O Hf O O Hf Hf O O O O O Hf O O O O O Hf O O O Hf O O O O O O Hf O O Hf Hf Hf O O O O O Hf O O Hf Hf Hf O O Hf O O Hf O O O O Hf Hf O O Hf O Hf O Hf Hf O Hf Hf O O Na O O O Zr O Zr O Zr O Zr O Zr O O O Na Zr O O", "tags": "111110100100100011010101010011010011110010011010100100100001111001011011112111211211121112121122212211112122121221111112222221212122112222122222111111111111111111111", "positions_angstrom": [[7.242, 5.172, 14.968], [6.475, 9.052, 12.217], [10.337, 10.125, 11.942], [0.022, 2.022, 10.893], [8.596, 5.078, 14.032], [1.683, 9.349, 5.874], [9.144, 6.943, 9.552], [3.358, 4.165, 8.47], [4.925, 0.256, 5.631], [8.461, 8.181, 10.3], [9.61, 0.079, 6.058], [5.833, 0.377, 8.098], [3.588, 1.605, 11.455], [0.012, 7.313, 8.75], [5.95, 8.423, 5.302], [5.747, 9.278, 8.368], [7.33, 2.409, 9.69], [3.98, 2.862, 12.427], [7.364, 8.308, 6.146], [1.169, 3.552, 15.712], [2.105, 6.207, 7.717], [10.446, 3.241, 14.668], [8.967, 1.576, 5.88], [7.421, 4.359, 16.326], [4.511, 8.769, 7.423], [5.429, 8.948, 9.88], [7.072, 8.589, 7.729], [4.584, 9.181, 5.828], [7.931, 1.186, 10.812], [2.166, 0.928, 11.974], [1.116, 0.447, 8.179], [0.355, 4.676, 12.571], [8.209, 4.13, 6.57], [3.106, 8.949, 5.151], [9.694, 6.038, 10.792], [1.673, 6.874, 11.769], [5.85, 2.826, 9.587], [4.666, 0.394, 11.578], [8.014, 2.541, 6.802], [8.266, 6.064, 8.47], [7.033, 10.29, 15.166], [0.682, 6.831, 7.345], [0.907, 7.991, 6.267], [3.543, 8.632, 16.46], [5.131, 9.36, 11.422], [1.533, 2.036, 8.164], [9.001, 2.347, 11.312], [8.243, 2.182, 8.374], [1.511, 4.979, 10.081], [2.145, 10.183, 7.186], [6.48, 2.259, 6.394], [0.812, 0.616, 11.129], [10.131, 0.107, 7.616], [10.202, 5.732, 6.689], [5.535, 5.453, 18.226], [7.892, 6.78, 5.977], [8.597, 5.654, 6.921], [3.987, 2.076, 7.204], [8.492, 9.428, 5.738], [8.907, 2.74, 12.862], [0.652, 5.636, 11.292], [3.641, 6.467, 9.924], [8.282, 3.55, 10.492], [5.31, 1.259, 6.835], [0.48, 10.253, 5.18], [3.341, 2.004, 9.91], [3.064, 2.584, 8.402], [1.201, 10.431, 9.707], [3.857, 8.368, 11.854], [2.675, 5.5, 9.037], [3.307, 6.897, 11.482], [9.671, 4.021, 13.489], [2.136, 3.281, 18.453], [1.742, 8.123, 18.062], [2.033, 9.293, 22.036], [7.294, 0.156, 20.143], [7.262, 9.372, 18.451], [8.965, 0.294, 18.177], [9.031, 9.293, 22.034], [3.708, 9.469, 18.374], [2.035, 6.84, 19.731], [3.783, 8.967, 23.848], [0.263, 7.97, 20.012], [9.086, 8.195, 18.1], [0.208, 0.152, 20.158], [2.029, 1.32, 21.834], [0.172, 4.06, 18.371], [0.454, 5.402, 20.009], [3.819, 5.465, 20.256], [5.532, 4.041, 22.034], [0.698, 2.343, 16.711], [9.033, 4.045, 22.038], [5.558, 6.802, 19.702], [9.04, 5.366, 18.312], [3.782, 1.274, 23.788], [0.281, 6.526, 23.799], [3.784, 10.406, 22.318], [7.445, 9.17, 16.346], [7.282, 6.525, 23.794], [2.033, 4.045, 22.033], [7.467, 1.246, 15.73], [3.849, 2.694, 20.12], [2.019, 0.182, 18.273], [5.52, 1.529, 19.701], [0.285, 3.715, 23.847], [7.27, 7.958, 19.889], [5.532, 7.82, 23.424], [0.281, 10.408, 22.319], [5.37, 7.916, 15.839], [7.281, 3.715, 23.849], [8.997, 2.812, 17.963], [0.281, 8.968, 23.847], [9.03, 1.321, 21.837], [5.445, 2.922, 18.15], [3.908, 4.166, 18.69], [3.965, 6.41, 15.249], [10.167, 10.015, 16.122], [8.963, 1.594, 19.779], [9.046, 6.803, 19.698], [9.031, 7.821, 23.425], [9.033, 6.572, 21.84], [3.783, 6.525, 23.796], [5.531, 2.569, 23.424], [5.53, 1.32, 21.838], [0.282, 1.275, 23.79], [2.059, 1.631, 19.743], [7.28, 8.966, 23.848], [3.981, 5.73, 12.353], [5.53, 6.568, 21.84], [5.653, 8.055, 17.886], [9.032, 2.57, 23.423], [2.031, 7.822, 23.428], [8.207, 9.934, 14.096], [7.251, 5.451, 20.154], [0.282, 5.16, 22.325], [5.533, 9.291, 22.032], [3.783, 5.158, 22.323], [7.283, 1.274, 23.795], [0.228, 9.428, 18.516], [7.283, 5.157, 22.322], [2.031, 6.572, 21.843], [2.032, 2.57, 23.42], [7.283, 10.408, 22.321], [3.782, 3.716, 23.848], [3.794, 8.002, 19.764], [1.186, 8.661, 13.167], [0.201, 2.659, 19.897], [0.855, 4.925, 16.524], [2.702, 5.829, 18.051], [9.248, 8.313, 15.265], [7.278, 2.706, 19.88], [4.075, 4.364, 13.788], [2.622, 3.667, 15.035], [9.392, 1.354, 16.402], [0.635, 7.566, 15.397], [2.268, 6.922, 16.362], [5.971, 4.528, 14.167], [7.215, 4.18, 18.326], [5.559, 9.704, 14.867], [5.486, 0.06, 18.234], [3.763, 0.2, 20.157], [5.498, 4.662, 10.641], [8.49, 9.161, 12.075], [7.064, 6.792, 15.23], [9.381, 7.897, 13.323]]}, "structure_after_r2SCAN": {"cell_angstrom": [10.5, 10.5, 29.0], "elements": "Si O O O O Si Si O O O Si O Si O O Si Si O Si Si O O O O O O O Si O O Si O O O O O O O Si O Si Si O O Si O Si O O O O Si O O O O Si O O O Si O O Si O O Si O O Si Si Si O O O O Hf O O Hf Hf O O O O O Hf O O O O O Hf O O O Hf O O O O O O Hf O O Hf Hf Hf O O O O O Hf O O Hf Hf Hf O O Hf O O Hf O O O O Hf Hf O O Hf O Hf O Hf Hf O Hf Hf O O Na O O O Zr O Zr O Zr O Zr O Zr O O O Na Zr O O", "tags": "111110100100100011010101010011010011110010011010100100100001111001011011112111211211121112121122212211112122121221111112222221212122112222122222111111111111111111111", "positions_angstrom": [[7.511, 4.843, 15.063], [6.582, 9.045, 12.215], [10.394, 10.1, 11.965], [0.09, 2.004, 10.9], [8.973, 4.896, 14.301], [1.683, 9.349, 5.874], [9.165, 6.912, 9.56], [3.358, 4.165, 8.47], [4.925, 0.256, 5.631], [8.481, 8.139, 10.324], [9.61, 0.079, 6.058], [5.833, 0.377, 8.098], [3.654, 1.558, 11.435], [0.012, 7.313, 8.75], [5.95, 8.423, 5.302], [5.747, 9.278, 8.368], [7.392, 2.422, 9.73], [4.075, 2.784, 12.426], [7.364, 8.308, 6.146], [1.497, 3.166, 15.68], [2.105, 6.207, 7.717], [10.926, 3.04, 14.479], [8.967, 1.576, 5.88], [7.621, 3.967, 16.393], [4.511, 8.769, 7.423], [5.476, 8.902, 9.879], [7.072, 8.589, 7.729], [4.584, 9.181, 5.828], [7.991, 1.216, 10.834], [2.232, 0.868, 11.958], [1.116, 0.447, 8.179], [0.491, 4.658, 12.545], [8.209, 4.13, 6.57], [3.106, 8.949, 5.151], [9.745, 6.031, 10.804], [1.773, 6.854, 11.782], [5.905, 2.817, 9.653], [4.723, 0.337, 11.55], [8.014, 2.541, 6.802], [8.266, 6.064, 8.47], [7.263, 9.903, 15.327], [0.682, 6.831, 7.345], [0.907, 7.991, 6.267], [3.786, 8.157, 16.615], [5.224, 9.314, 11.426], [1.533, 2.036, 8.164], [9.075, 2.356, 11.333], [8.243, 2.182, 8.374], [1.518, 4.986, 10.063], [2.145, 10.183, 7.186], [6.48, 2.259, 6.394], [0.859, 0.593, 11.129], [10.131, 0.107, 7.616], [10.202, 5.732, 6.689], [5.82, 4.969, 18.32], [7.892, 6.78, 5.977], [8.597, 5.654, 6.921], [3.987, 2.076, 7.204], [8.492, 9.428, 5.738], [9.046, 2.721, 12.898], [0.712, 5.653, 11.3], [3.688, 6.412, 9.941], [8.373, 3.559, 10.506], [5.31, 1.259, 6.835], [0.48, 10.253, 5.18], [3.372, 1.988, 9.901], [3.064, 2.584, 8.402], [1.218, 10.409, 9.699], [3.982, 8.29, 11.889], [2.675, 5.5, 9.037], [3.408, 6.822, 11.521], [9.966, 3.888, 13.532], [2.424, 2.711, 18.459], [1.937, 7.551, 18.126], [2.344, 8.808, 22.127], [7.618, -0.322, 20.227], [7.576, 8.883, 18.562], [9.332, -0.199, 18.274], [9.342, 8.808, 22.125], [4.043, 8.999, 18.491], [2.333, 6.327, 19.808], [4.094, 8.482, 23.939], [0.568, 7.483, 20.157], [9.357, 7.724, 18.268], [0.527, -0.323, 20.272], [2.34, 0.835, 21.925], [0.483, 3.593, 18.448], [0.763, 4.906, 20.091], [4.105, 4.964, 20.332], [5.843, 3.556, 22.125], [0.988, 1.852, 16.517], [9.344, 3.56, 22.129], [5.843, 6.308, 19.794], [9.338, 4.885, 18.412], [4.093, 0.789, 23.88], [0.592, 6.041, 23.89], [4.095, 9.92, 22.409], [7.718, 8.754, 16.457], [7.593, 6.04, 23.885], [2.344, 3.559, 22.124], [7.761, 0.837, 15.893], [4.136, 2.215, 20.194], [2.306, -0.345, 18.382], [5.832, 1.069, 19.79], [0.596, 3.23, 23.938], [7.544, 7.47, 20.007], [5.843, 7.335, 23.515], [0.592, 9.922, 22.41], [5.611, 7.535, 15.953], [7.592, 3.23, 23.94], [9.341, 2.339, 18.032], [0.592, 8.483, 23.938], [9.341, 0.836, 21.928], [5.746, 2.438, 18.24], [4.18, 3.664, 18.746], [4.23, 6.04, 15.287], [10.389, 9.508, 16.086], [9.285, 1.12, 19.862], [9.325, 6.316, 19.804], [9.342, 7.336, 23.516], [9.344, 6.087, 21.931], [4.094, 6.039, 23.887], [5.842, 2.084, 23.515], [5.841, 0.835, 21.929], [0.593, 0.789, 23.882], [2.356, 1.13, 19.828], [7.591, 8.481, 23.94], [4.093, 5.656, 12.393], [5.841, 6.083, 21.932], [5.938, 7.601, 18.004], [9.343, 2.084, 23.514], [2.342, 7.337, 23.519], [8.346, 9.548, 14.179], [7.55, 4.962, 20.238], [0.594, 4.674, 22.416], [5.844, 8.806, 22.123], [4.094, 4.673, 22.414], [7.594, 0.788, 23.886], [0.524, 8.905, 18.664], [7.594, 4.672, 22.413], [2.342, 6.087, 21.934], [2.343, 2.084, 23.511], [7.594, 9.922, 22.412], [4.093, 3.23, 23.939], [4.07, 7.509, 19.844], [1.412, 8.728, 13.17], [0.52, 2.185, 19.982], [1.113, 4.45, 16.616], [2.982, 5.312, 18.116], [9.477, 7.833, 15.205], [7.598, 2.228, 19.948], [4.34, 4.239, 13.814], [3.001, 3.409, 15.139], [9.704, 0.835, 16.482], [0.846, 7.055, 15.449], [2.481, 6.437, 16.426], [6.28, 4.297, 14.138], [7.513, 3.706, 18.39], [5.769, 9.346, 15.062], [5.791, -0.399, 18.34], [4.072, -0.278, 20.253], [5.492, 4.763, 10.382], [8.621, 9.042, 12.12], [7.328, 6.458, 15.351], [9.65, 7.699, 13.252]]}, "run_times": ["melt and quench of 2 cells with the learned potential PET-MAD, 64 runs (165 atoms): 2,110 to 6,546 s each on 4 vCPUs (AMD EPYC, Intel Xeon).", "r²SCAN relaxation, 128 runs (165 atoms): 109 to 1,124 s each on 16 vCPUs (AMD EPYC, Intel Xeon).", "HSE06 single point, 4 runs (165 atoms): 453 to 757 s each on 16 vCPUs (AMD EPYC)."]}